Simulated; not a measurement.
{"formula": "SrS", "space_group": "Fm-3m", "property": "the band gap in LAK, TASK, mTASK or HLE17, semilocal stand-ins for a hybrid", "method": {"name": "a meta-GGA made for gaps, starting from the crystal as relaxed in r²SCAN+rVV10", "program": "VASP 6.6.1", "settings": {"functional": "LAK"}, "run_in": "LAK", "in_general": "Each meta-GGA is self-consistent on the ground state's structure and magnetic order, without spin–orbit coupling. In our tests against measured gaps, mean errors for s–p semiconductors and wide-gap insulators were: TASK +0.1 and −0.5 eV, mTASK +0.4 and +0.5, LAK −0.2 and −2.4, HLE17 −0.3 and −1.7, and r²SCAN −0.6 and −2.5. All were low for oxides with empty d shells, and TASK averaged −0.7 in oxides and fluorides. VASP gives the levels, and our own scripts find the band edges. Any check in GPAW calls Libxc through a wrapper of our own for LAK and HLE17, and makes some of its PAW files afresh."}, "values": {"band_gap_in_LAK_in_eV": 3.12, "excess_of_the_least_direct_gap_over_the_band_gap_in_LAK_in_eV": 0.46}, "structure": {"cell": {"a": 6.017}, "sites": [["Sr", "4a", 0, 0, 0], ["S", "4b", 0.5, 0.5, 0.5]], "relaxed_in": "r²SCAN+rVV10", "starting_structure": "a measured one from the Crystallography Open Database"}, "notes_on_the_results": {"notes": ["Band gap in LAK, by VASP, on the structure that r²SCAN+rVV10 gave: 3.12 eV, indirect, from Γ to X. The least direct gap is 3.58 eV, at X.", "Band gap in r²SCAN+rVV10 itself, by our DFT code in the ground state: 2.85 eV, indirect, from Γ to X."]}, "run_times": {"this_calculation": ["VASP, LAK ground state and band-edge search (2 atoms, 6×6×6 k-mesh): 28 s on 16 vCPUs (AMD EPYC)."]}}